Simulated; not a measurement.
{"formula": "Sc2Ti3Co2", "space_group": "C2/m", "property": "magnetocrystalline anisotropy and orbital moments", "method": {"name": "r²SCAN with spin–orbit coupling, in the projected form, by second variation, summed by tetrahedra", "program": "dft", "known_error": "On 20 ferromagnetic metals in our tests, given their measured structures and orders, it had the measured easy direction for 16 and the anisotropy constant within a factor of two for 10, but another order can reverse its sign. r²SCAN has no unique form for spins that can tilt. On 60 random magnets with small cells, in the DFT code but with smearing, older PAW data and coarser k-meshes, the spin–orbit part in its multicollinear form, which we trust less, differed from the projected form's by a median of 21%, and had the other sign for 6. In the projected form, second variation came within 10% of self-consistent runs for 56 of the 58 of those that had both."}, "notes": ["The anisotropy is for 0 K, and includes the dipolar energy. We haven't tested the orbital moments against measurements.", "An element's sites are numbered as they come in the structure.", "The remaining notes are on the crystal's structure and ground state.", "r²SCAN puts the magnetic metals Cr, Fe and Co too low in energy beside many of their compounds, so one that has been made can seem unstable, most of all where that element is among its competing phases.", "r²SCAN can give a metal moments that are too large, or that the real one lacks, and can choose the wrong order."], "structure": {"cell": {"a": 10.793, "b": 3.108, "c": 7.82, "beta": 115.63}, "sites": [["Sc", "4i", 0.3514, 0, 0.1956], ["Ti", "2a", 0, 0, 0], ["Ti", "4i", 0.1197, 0, 0.4404], ["Co", "4i", 0.3356, 0, 0.7597]], "relaxed_in": "r²SCAN", "starting_structure": "a calculated one from the Alexandria database"}, "values": {"anisotropy_constant_MJ_per_m3": 0.056, "anisotropy_energy_meV_per_magnetic_atom": 0.021, "easy_axis": "[0.71 0 1]", "hard_axis": "[3 0 −4]", "direction_is_clear_of_the_k_point_error": true, "orbital_moments_μB": {"spins along [0.71 0 1]": {"Sc": 0.002, "Ti2": -0.01, "Co": 0.033}, "spins along b": {"Sc": -0.001, "Ti2": -0.003, "Co": 0.024}}}, "ground_state": {"method": "r²SCAN", "program": "dft", "energy_above_hull_meV_per_atom": 100, "magnetic_order": "antiferromagnetic"}, "notes_on_the_results": {"notes": ["In the calculated order, spins are parallel out to 3.11 Å, and opposed in all of the Co–Co pairs at 3.90 Å and in all at 3.98 Å. The real crystal's pattern can be another.", "Spin–orbit coupling is added to the collinear state by second variation. In r²SCAN the spin moments within atomic spheres are Sc ±0.11, Ti2 ±0.24, Co ±0.83 μB.", "The easiest direction is [0.71 0 1]. Spins along b cost 0.0206 meV per magnetic atom more, and along [3 0 −4], the hardest, 0.0424. The barrier between the first two is K = 0.056 MJ/m³, to within about 0.002 from the k-points and how they are summed.", "In meV per magnetic atom, the energy along b less that along [0.71 0 1] is made of +0.0221 from spin–orbit coupling in second variation with smearing, −0.0014 from removing the smearing and +0.0000 from the dipolar fields between the atoms (without a sample's shape). Half the change in each element's spin–orbit energy is Sc −0.0005, Ti +0.0017, Co +0.0205. That splits what two elements cause together equally between them, and would add up to the first part if second order were exact.", "Orbital moments are means over a site's atoms, projected on orthogonalised (Löwdin) atomic orbitals, in second variation, and positive where parallel to the atom's spin.", "The dipolar part is summed over the spin density of the run without spin–orbit coupling. It leaves out each atom's field on itself, taking an atom to be all the points that lie nearest to it. With touching spheres as the atoms, it would be +0.0003 meV per magnetic atom, in place of +0.0000.", "In its projected form, r²SCAN sees the spin density only along the direction that is being tested, so a tilt of the spins away from that direction has no exchange field.", "The finest k-mesh has 1,536 points. The directions' energies are summed on it by tetrahedra, which have no smearing but converge more slowly with the k-mesh. The density, the spin and orbital moments and the elements' shares have a Gaussian smearing of 0.1 eV. The PAW data and the cutoff, of 561 eV, are the defaults of the DFT code."]}, "run_times": {"this_property": ["r²SCAN single point (14 atoms, 192 k-points, spin-polarised): 3.6 min on 8 vCPUs (Intel Xeon).", "NumPy and SciPy, dipolar sum over the spin density: 18 s on 8 vCPUs (Intel Xeon).", "r²SCAN single point with force-theorem magnetic anisotropy, continued from the converged state, 2 runs (14 atoms, 192 k-points, spin-polarised): 8.2 min and 29 min (1,536-point k-mesh for the non-self-consistent bands) on 8 vCPUs (Intel Xeon).", "Together these used 5.4 vCPU-hours."]}}